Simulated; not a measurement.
{"formula": "MgTa2O6", "space_group": "Pbcn", "property": "large polarons", "method": {"name": "r²SCAN, by Fröhlich's model and Feynman's solution of it, from the band masses, the Born charges and the vibrations at Γ", "program": "dft", "known_error": "In our tests on six simple semiconductors and halides, the electrons' coupling lay within 20% of the value that follows from measurements in five (listed by Devreese, arXiv:cond-mat/0004497) and was half of it in CuCl (whose measured phonon we took from memory), and holes, edges of d or f bands and compounds of Pb, Bi or Po weren't tested."}, "notes": ["Spin–orbit coupling is left out. Where an edge is made of the levels of Ta, other than s levels, it can change that carrier's mass severalfold, and the other values change with the mass.", "Masses are in electron masses, at the polar phonons' energy from each band edge, and α is the Fröhlich coupling. The model leaves out short-range forces, which can trap a carrier whatever its α.", "Here k is in the reciprocal vectors of the cell that is given.", "The remaining notes are on the crystal's structure and ground state.", "In a wide-gap oxide of Ti, V, Nb, Ta, Mo or W, the gap in r²SCAN is typically 0 to 15% below the measured edge of absorption, by our tests."], "structure": {"cell": {"a": 14.19, "b": 5.713, "c": 5.038}, "sites": [["Mg", "4c", 0, 0.1606, 0.25], ["Ta", "8d", 0.1598, 0.3215, 0.7424], ["O", "8d", 0.0793, 0.1155, 0.5902], ["O", "8d", 0.0962, 0.3952, 0.0712], ["O", "8d", 0.2442, 0.3745, 0.4176]], "relaxed_in": "r²SCAN", "starting_structure": "a guess, made by putting other elements into another crystal's structure, and relaxing or resizing it with learned potentials"}, "values": {"electron_frohlich_coupling": 4.28, "electron_polaron_binding_meV": 360, "electron_polaron_mass_m_e": null, "hole_frohlich_coupling": null, "hole_polaron_binding_meV": null, "hole_polaron_mass_m_e": null, "mean_longitudinal_polar_phonon_meV": 79}, "ground_state": {"method": "r²SCAN", "program": "dft", "energy_above_hull_meV_per_atom": 0, "magnetic_order": "none"}, "notes_on_the_results": {"notes": ["ε∞ is 4.19 and ε₀ is 17.6, and 1/ε∞ − 1/ε₀, as a mean over directions, is 0.181. The longitudinal polar modes that screen most lie between 48 and 111 meV.", "Electrons, at a point near k = (0, 0, 0.44): the conductivity mass is 2.7, and α uses ⟨√m⟩² = 3.1. Summed over the polar modes, α is 4.28, and with a mean phonon of 79 meV the length √(ħ/2mω) is 3.9 Å. The polaron is bound by 360 meV, and its mass is 9.2. With the band's anisotropy, the coupling adds to the polaron's mass, to first order, as α = 4.93 would in a round band. By direction and band, the masses run from about 2.0 to 9.8 or more, so one mass stands for them only roughly. So heavy a carrier, with so short a length, may really be a small polaron, which this model doesn't describe. The band is no ellipsoid, and by a rough estimate its warping could change the polaron's mass by over a fifth. So the polaron's mass counts as no value. Another valley at Γ, 0.09 eV further from the gap, is left out.", "Holes, at Γ: by our interpolation, one of their bands is flat, or curves the other way, in some direction, so no mass is given, and the model isn't applied.", "Each band within 0.12 eV of an edge is calculated out to 0.4 Å⁻¹ from it, and interpolated smoothly between the calculated directions. The conductivity mass is from the carriers' mean squared speed in those bands, by Boltzmann's weights. Their kT is set to two fifths of the phonons' energy, so that a parabolic band's current would be carried at that energy.", "For the coupling and the range of masses, a band is taken as a parabola in each direction, which understates α and the polaron's mass where it flattens further out. Where it doesn't reach the phonons' energy, the parabola is fitted where it comes nearest to that, and is rough. In the coupling, a split-off band counts by its Boltzmann factor at 300 K, or is left out if it's over 0.04 eV away and flat in some direction. A polaron's mass is the conductivity mass times the factor that Feynman's whole solution gives for the ellipsoid that best fits its band."]}, "run_times": {"this_property": ["r²SCAN DFPT Γ-point phonons, permittivity and Born charges with their ground state (36 atoms, 24 k-points, further k-points of its own for the field's response): 77 s on 16 vCPUs (AMD EPYC).", "r²SCAN single point with band energies, 2 runs (36 atoms, 24 k-points): 17 s (bands at 56 k-points) and 21 s (bands at 105 k-points) on 16 vCPUs (AMD EPYC).", "r²SCAN single point with band energies, 2 runs (36 atoms, 24 k-points, bands at 4 k-points): 16 to 18 s each on 4 vCPUs (AMD EPYC).", "r²SCAN single point with band energies (36 atoms, 24 k-points, bands at 338 k-points): 2.0 min on 16 vCPUs (Intel Xeon).", "Together these used 65 vCPU-minutes."]}}